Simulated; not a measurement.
{"formula": "ScV6Sn4", "space_group": "R-3m", "property": "phonon-limited electrical resistivity", "method": {"name": "An attempt at harmonic phonons and their coupling to the electrons by linear response in r²SCAN, without spin–orbit coupling, and then at the Boltzmann equation, whose result our own script scales to the converged plasma energy", "program": "dft", "known_error": "In our tests it gave 0.35 to 1.6 times the measured resistivities of 37 compounds, and typically 0.85 times."}, "notes": ["Spin fluctuations are left out, and if they are strong here they would add to the resistivity.", "The remaining notes are on the crystal's structure and ground state.", "r²SCAN can give a metal moments that are too large, or that the real one lacks, and can choose the wrong order."], "caution": "Some of these results are doubtful; see the notes after them.", "structure": {"cell": {"a": 5.529, "c": 21.794}, "sites": [["Sc", "3a", 0, 0, 0], ["V", "18h", 0.1524, 0.8476, 0.4399], ["Sn", "6c", 0, 0, 0.1284], ["Sn", "6c", 0, 0, 0.3295]], "relaxed_in": "r²SCAN", "starting_structure": "a calculated one from the Open Quantum Materials Database"}, "values": {"resistivity_300K_microohm_cm": null}, "ground_state": {"method": "r²SCAN", "program": "dft", "energy_above_hull_meV_per_atom": 31, "magnetic_order": "antiferromagnetic"}, "notes_on_the_results": {"notes": ["No value is given. The ground state has moments, which a run in PBEsol didn't keep, and this calculation is of the crystal without them.", "The run's numbers follow all the same. They may be far off.", "The DFT code relaxed the crystal again in r²SCAN, where its volume is 1.7% smaller. Linear response gave its harmonic phonons and their coupling to the electrons, on a mesh that stands for a supercell 15 Å wide. The electrons' smearing of 0.4 eV, with which the phonons were calculated, can hide a weak charge-density wave. For the sums over the Fermi surface, the phonons and their coupling were interpolated onto a much denser mesh.", "By the Boltzmann equation, phonons give a perfect crystal 122 μΩ cm at 300 K, as the inverse of its mean conductivity. It is 109 in the plane of a and b, and 159 along c.", "Carriers, in r²SCAN: a plasma energy of 2.45 eV, 0.71 states per eV per atom at the Fermi level, and a root mean square speed of 0.24 × 10⁶ m/s. The plasma energy is a root mean square over directions. It is 2.57 in the plane of a and b, and 2.19 along c. The density of states is averaged over much less than 0.1 eV, and a mean over that range differs from it.", "Scattering: λ = 0.70, and λ_tr = 0.67 with each collision counted by how much it turns the current. Half of λ_tr comes from phonons under 15.3 meV. The lifetime, by Drude's formula, is 6.65 fs.", "In μΩ cm, the resistivity is 1207 λ_tr over the square of the plasma energy in eV, times 0.95 for how fully 300 K excites the phonons, and times 0.96 for the rest: the current favours the states that scatter least, and the bands change within kT of the Fermi level. With only the temperature and the phonons' excitation changed, as in Ziman's formula, it rises by 0.367% per K at 300 K, and falls to 18.9 μΩ cm at 77 K, where that formula errs high. Half of the resistivity at 77 K comes from phonons under 11.7 meV.", "The mean free path, weighted by the current, is 2.12 nm. That is so short that a real crystal's resistivity would begin to saturate, below this value. A square wire 8 nm wide along a, the best of three directions at right angles, would have 131 μΩ cm, if its walls scatter every electron diffusely. Wires in other directions may differ: in our two tests on cubic metals, they gave up to 7% more in NiAl, and about twice as much in ReO₃.", "By Drude's formula, the resistivity is scaled from the plasma energy on the Fermi surface's mesh to the converged one. The mean free path isn't scaled, and its change with the mesh isn't given. With an eighth of the points on the mesh for the Fermi surface, the resistivity comes out 1% lower, and the wire's differs by 1%. The full mesh's density of states is within 3% of the converged one. The phonons' own mesh wasn't refined. At q = (0, 0, 1.5) and q = (0.5, 0, 0.5) in the reciprocal axes of the cell that is given, where a distortion would double the primitive cell, the phonons are merely interpolated, so an instability there could be missed.", "The remaining notes are on the crystal's structure and ground state.", "In its magnetic order, a distortion strains the crystal by up to 1.1% and shifts atoms by up to 0.08 Å, which is averaged out in the structure that is given."]}, "run_times": {"this_property": ["r²SCAN single point, 2 runs (11 atoms): 10 s (4×4×4 k-mesh) and 21 s (500 k-points) on 4 vCPUs (Intel Xeon).", "r²SCAN relaxation (11 atoms, 196 k-points, 7 steps): 8 s on 16 vCPUs (AMD EPYC).", "r²SCAN DFPT electron–phonon coupling with its ground state, Boltzmann resistivity and Eliashberg equations (11 atoms, 128 k-points, 16-point q-mesh, 3,456-point fine k- and q-mesh): 26 min on 60 vCPUs (Intel Xeon).", "Together these used 26 vCPU-hours."]}}